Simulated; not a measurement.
{"formula": "CaMn2O4", "space_group": "Pbcm", "property": "surface energy and band edges", "of": {"face": "(0 1 0)", "termination": "2 O, with 2 Mn at 0.85 Å beneath it as cut"}, "method": {"name": "r²SCAN+U (U = 1.7 eV on Mn) on a slab", "program": "dft", "known_error": "Magnets with a gap are untested, and on ten faces of other crystals ionisation energies were on average 0.8 eV too low in r²SCAN and 0.4 eV off in HSE06, and up to 1.7 and 1.1 too low. No slab in those tests had a U."}, "notes": ["The slab was started in the crystal's magnetic order, and no other was tried at the face.", "The band edges are the crystal's own, and leave out the face's states in the gap.", "The moments are sizes, for each element's outermost atoms, however deep those lie. Each is within a sphere whose radius is about 0.4 of its atom's shortest bond, so a change in that bond at the face changes the value by that alone.", "The cut breaks 26.1 Mn–O (1.93 to 2.39 Å) bonds per nm², for the two new faces together.", "In the slab's middle, the orbitals that have a U started from the crystal's own filling. Near its faces they went on from a thinner slab's, which had started from that too. The free atoms were slightly shaken. The outer ions' other fillings weren't searched, and one may lie lower.", "The slab is bare and stoichiometric. A learned potential (PET-OMat) chose its cut and starting positions, from which r²SCAN+U relaxed it, with its middle held. A reconstruction may have been missed.", "The remaining notes are on the crystal's structure and ground state.", "In our tests on oxides, the gap in r²SCAN with a U missed measured ones by 0.5 eV on average, and was about as often too wide as too narrow.", "r²SCAN+U can choose the wrong magnetic order, or give one to a crystal that really has none."], "structure": {"cell": {"a": 3.162, "b": 9.994, "c": 9.696}, "sites": [["Ca", "4d", 0.1815, 0.1478, 0.25], ["Mn", "8e", 0.2984, 0.6126, 0.5684], ["O", "4c", 0.093, 0.25, 0], ["O", "4d", 0.3099, 0.8152, 0.25], ["O", "8e", 0.3015, 0.5275, 0.1079]], "relaxed_in": "r²SCAN+U (U = 1.7 eV on Mn)", "starting_structure": "a measured one from the Crystallography Open Database", "slab": {"atoms": 168, "thickness_A": 30.0, "surface_cell": {"a": 6.32, "b": 9.7, "gamma": 90.0}}}, "values": {"surface_energy_J_per_m2": 1.88, "ionisation_energy_eV": 6.94, "electron_affinity_eV": 4.68, "gap_at_face_eV": 1.27, "filled_surface_states_above_valence_top_eV": 0.6, "empty_surface_states_below_conduction_bottom_eV": 0.39, "tensile_surface_stress_averaged_over_directions_N_per_m": -0.2, "outer_atoms_move_out_from_slab_middle_A": {"O": -0.15}, "moment_within_spheres_of_topmost_atoms_μB": {"Mn": 3.03}, "their_moment_within_spheres_in_the_crystal_μB": {"Mn": 3.3}}, "ground_state": {"method": "r²SCAN+U", "program": "dft", "energy_above_hull_meV_per_atom": 0, "magnetic_order": "antiferromagnetic"}, "notes_on_the_results": {"notes": ["A calculation of the band edges in HSE06 failed.", "Another cut of this face gives 1.85 J/m²."]}, "run_times": {"this_property": ["The learned potential PET-OMat, first guess at the structure, which DFT may not use (56 atoms): 10 s on 4 vCPUs (Intel Xeon).", "The learned potential PET-OMat, screening and relaxations of candidate slabs, 6 runs: from 10 s (at most 96 atoms) to 4.1 min (at most 200 atoms, 6 faces) on 16 vCPUs, summing to 9.6 min.", "r²SCAN+U relaxation in a fixed cell, 10 runs (spin-polarised): from 2.2 min (112 atoms, 6 k-points, cell with vacuum, 6 steps) to 14 min (168 atoms, 6 k-points, cell with vacuum, 6 steps) on 16 vCPUs, summing to 62 min.", "r²SCAN+U single point, 14 runs (spin-polarised): from 12 s (56 atoms, 36 k-points) to 21 min (168 atoms, 12 k-points, cell with vacuum) on 16 vCPUs, summing to 68 min.", "r²SCAN+U single point with band energies, 4 runs (spin-polarised): from 37 s (56 atoms, 16 k-points, bands at 1 k-point) to 32 min (168 atoms, 9 k-points, bands at 14 k-points, cell with vacuum) on 16 vCPUs, summing to 70 min.", "HSE06 single point (56 atoms, 16 k-points, spin-polarised): 57 s on 32 vCPUs (AMD EPYC).", "HSE06 single point (112 atoms, 4 k-points, spin-polarised, cell with vacuum): 3.6 h on 32 vCPUs (Intel Xeon).", "HSE06 single point, unfinished, 2 runs (112 atoms, 4 k-points, spin-polarised, cell with vacuum): 20 h each on 32 vCPUs (Intel Xeon).", "Together these used 1451 vCPU-hours.", "These runs were for 4 cuts of its faces together."]}}